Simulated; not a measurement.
{"material": "amorphous SiO₂/largely crystalline HfO₂ with an oxide layer of 75% Tl and 25% Lu", "family": "dipole layers between amorphous silica and largely crystalline hafnia", "design": {"dopant": "Tl", "codopant": "Lu", "share": 25}, "added_cations_1e14_per_cm2": {"Lu": 1.81, "Tl": 5.44}, "method": "Learned potentials made this structure. NEP89 quenched the two films, and PET-MAD relaxed them, and then, with every mass set to 25 u, melted the middle of the stack at 5000 K, held it at 3200 K for 4.5 ps, cooled it to 1400 K in 9 ps and then to 100 K, and relaxed it. r²SCAN at 500 eV (PAW, Γ point, dipole correction) then relaxed it for up to 12 steps, towards 0.12 eV/Å. Atoms tagged 0 stayed where the potentials put them, and those tagged 2 moved as one body. The undoped stacks' and crystalline oxides' values were calculated beforehand in the DFT code, with the same PAW files. A threshold shift is the vacuum step of a blank, which is the same stack with a layer of HfO₂, less this stack's.", "check_against_measurements": "This method missed its check: for six elements, differences between mean shifts were 0.32 V off, where 0.25 was allowed and predicting no change gives 0.44. That supports a large change's direction, and not its size. The other quantities are unchecked. No measured shift was compared for Lu. No measured shift was compared for Tl.", "limits": "There is no silicon channel, gate metal or fixed charge, and the layer was put at the interface by hand. The potentials have no explicit long-range electrostatics. PET-MAD's energies favour large dipoles more than r²SCAN's do, so it probably exaggerates differences between layers. The slab's free faces can set its gap. The melt's height is fixed by an assumed volume for each oxide, which the added thickness mostly repeats.", "note": "This is one small glass. Its step scatters from glass to glass by 0.6 to 1.2 V, depending on the layer, so only the mean of many is a prediction. A state's shares are as the DFT code divides it among the atoms, and another division would give other shares.", "zero_of_the_shifts": "The blank only adds HfO₂ to HfO₂, which should shift nothing, yet its vacuum step lies 0.26 ± 0.05 V from that of the stack with no layer, for an unknown cause. So the zero of these shifts is unsure by about that much, and those from the blank were mostly more negative than the measured ones.", "threshold_shift_of_all_cells_V": {"mean": -0.872, "standard_error": 0.071, "cells": 125, "mean_from_the_stack_with_no_layer": -0.607}, "r2SCAN": {"vacuum_step_hafnia_less_silica_eV": -0.483, "slab_gap_eV": 2.77, "highest_filled_state_shares": {"O": 0.73, "Si": 0.01, "Hf": 0.02, "Tl": 0.22, "Lu": 0.02}, "lowest_empty_state_shares": {"O": 0.28, "Si": 0.01, "Hf": 0.08, "Tl": 0.58, "Lu": 0.06}, "threshold_shift_V": -0.515, "largest_force_left_eV_per_angstrom": 0.111, "dopants": {"Lu": {"effective_coordination_number": 4.37, "oxygen_bond_angstrom": 2.156, "share_of_its_oxygens_on_Si": 0.4, "share_of_its_oxygens_on_Hf": 0.6}, "Tl": {"effective_coordination_number": 2.36, "oxygen_bond_angstrom": 2.471, "share_of_its_oxygens_on_Si": 0.31, "share_of_its_oxygens_on_Hf": 0.69}}, "Si_O_Si_bridges": 46, "oxygens_on_one_Si": 4, "O_O_bonds": 0}, "structure_from_the_learned_potentials": {"cell_angstrom": [10.5, 10.5, 29.0], "elements": "O O Si Si Si Si O Si O O O Si O O O O O O O O Si Si Si Si O O O O O O O Si O O O O O O Si O Si O O O Si Si Si Si O O Si Si Si O O O Si O O O O O O Si Si Si O O O O O O Hf O O O Hf O Hf O O Hf Hf O Hf O O O O Hf O Hf Hf O O O O O O O O O O O O O O O O Hf O O Hf Hf O Hf O O O O Hf Hf Hf O Hf Hf Hf Hf O O O O O O Hf O O O O Hf Hf O O Hf O Tl O Tl Tl O O O Lu Lu O Tl Tl Tl", "tags": "01000011111001110101001001000010001001101101101111101111101100010011000011211122222122212221112211222121211111121222211212121221121122211211212111111111111111", "positions_angstrom": [[1.488, 1.186, 6.896], [3.389, 1.451, 9.799], [5.208, 3.607, 6.24], [2.001, 6.512, 8.461], [0.108, 1.765, 7.59], [2.524, 10.424, 6.67], [1.256, 0.505, 11.196], [8.735, 1.855, 12.678], [5.614, 4.656, 12.213], [3.589, 0.793, 12.256], [7.46, 2.79, 12.28], [10.142, 4.735, 7.89], [2.964, 9.984, 8.189], [9.147, 7.113, 9.864], [4.726, 9.771, 10.28], [8.375, 0.98, 13.97], [0.076, 7.246, 5.096], [8.043, 5.284, 11.47], [6.92, 10.474, 6.108], [5.63, 9.625, 12.684], [5.449, 0.636, 6.442], [6.545, 5.991, 6.382], [4.857, 5.923, 11.499], [3.738, 6.014, 6.105], [5.057, 3.62, 7.856], [6.564, 3.768, 9.926], [7.717, 6.801, 5.626], [5.443, 2.107, 5.763], [2.614, 6.814, 5.272], [1.752, 9.341, 5.738], [2.256, 7.164, 9.915], [5.653, 4.68, 8.92], [9.348, 0.839, 7.081], [1.266, 7.563, 7.465], [7.568, 8.903, 10.9], [9.539, 5.99, 7.07], [3.376, 6.123, 7.69], [3.167, 8.692, 12.016], [0.704, 3.844, 12.361], [9.103, 8.836, 6.211], [4.256, 9.849, 11.845], [0.111, 1.63, 9.202], [10.342, 3.314, 7.11], [9.991, 9.569, 9.871], [6.952, 4.072, 11.47], [9.23, 7.217, 6.026], [2.535, 1.507, 11.2], [6.738, 8.456, 12.224], [4.71, 5.529, 9.933], [9.177, 4.568, 9.182], [10.353, 0.545, 10.396], [4.172, 0.146, 9.068], [2.32, 7.366, 11.547], [10.032, 2.831, 12.974], [0.074, 4.934, 11.315], [0.915, 7.409, 12.232], [9.293, 5.567, 10.464], [7.96, 9.428, 8.306], [1.945, 2.963, 11.674], [9.14, 1.01, 11.355], [6.523, 4.466, 5.814], [3.907, 4.44, 5.677], [3.986, 0.092, 5.923], [8.627, 8.704, 9.686], [1.427, 7.761, 5.848], [8.323, 10.082, 6.879], [5.797, 7.202, 11.784], [3.361, 6.152, 12.073], [5.176, 6.732, 5.915], [1.083, 5.178, 8.501], [6.45, 5.825, 8.032], [5.37, 0.556, 8.062], [7.542, 1.714, 19.758], [4.128, 5.594, 18.248], [7.533, 4.215, 22.081], [2.309, 8.111, 20.124], [5.849, 9.578, 18.423], [9.232, 5.589, 20.17], [7.534, 7.996, 23.46], [0.539, 6.749, 21.879], [4.034, 4.221, 22.091], [5.784, 5.332, 22.365], [4.032, 7.999, 23.466], [0.64, 8.329, 18.205], [5.784, 0.088, 22.373], [0.534, 4.22, 22.091], [9.283, 1.45, 23.853], [2.229, 2.839, 19.742], [2.283, 1.455, 23.86], [4.033, 2.751, 23.484], [5.784, 1.452, 23.851], [0.542, 6.926, 19.751], [7.544, 7.007, 19.744], [0.285, 2.946, 17.843], [2.284, 9.147, 23.897], [2.284, 3.9, 23.904], [4.214, 3.071, 18.144], [0.619, 0.308, 18.201], [9.28, 3.895, 23.902], [0.536, 9.474, 22.081], [4.026, 1.502, 21.897], [7.548, 8.337, 18.131], [2.282, 6.705, 23.844], [5.741, 0.336, 20.149], [7.532, 1.497, 21.895], [9.293, 2.866, 19.938], [0.565, 5.472, 18.362], [5.77, 8.114, 19.9], [7.414, 5.618, 18.258], [5.795, 4.276, 18.74], [7.539, 0.347, 18.277], [4.022, 6.75, 21.88], [9.288, 9.514, 18.435], [0.536, 7.997, 23.465], [5.786, 9.143, 23.892], [2.284, 0.093, 22.378], [7.534, 9.47, 22.074], [3.929, 8.356, 18.12], [9.247, 9.638, 16.303], [4.032, 9.474, 22.081], [2.27, 9.516, 18.716], [0.534, 2.75, 23.485], [4.031, 1.719, 19.756], [9.285, 6.7, 23.832], [0.477, 1.74, 19.657], [9.284, 5.331, 22.364], [2.283, 5.337, 22.369], [4.038, 6.973, 19.763], [5.77, 2.858, 20.16], [5.787, 3.897, 23.903], [2.226, 4.34, 16.395], [2.284, 0.355, 20.247], [5.782, 6.703, 23.831], [0.535, 1.502, 21.898], [7.534, 2.748, 23.481], [2.357, 5.595, 20.184], [9.323, 0.326, 20.148], [9.282, 9.14, 23.89], [5.768, 5.607, 20.273], [9.224, 4.328, 18.434], [9.285, 0.087, 22.374], [9.3, 8.094, 19.932], [7.532, 6.744, 21.877], [2.383, 4.383, 18.385], [7.621, 8.301, 13.556], [4.487, 1.422, 16.062], [9.235, 4.651, 16.358], [0.265, 0.649, 15.735], [3.677, 4.503, 14.481], [5.838, 9.692, 16.287], [1.206, 4.494, 13.753], [3.943, 0.363, 18.212], [7.59, 9.821, 15.042], [0.418, 3.713, 15.699], [7.424, 3.12, 18.222], [4.352, 7.764, 15.783], [7.484, 6.046, 15.77], [0.04, 7.035, 14.238]]}, "structure_after_r2SCAN": {"cell_angstrom": [10.5, 10.5, 29.0], "elements": "O O Si Si Si Si O Si O O O Si O O O O O O O O Si Si Si Si O O O O O O O Si O O O O O O Si O Si O O O Si Si Si Si O O Si Si Si O O O Si O O O O O O Si Si Si O O O O O O Hf O O O Hf O Hf O O Hf Hf O Hf O O O O Hf O Hf Hf O O O O O O O O O O O O O O O O Hf O O Hf Hf O Hf O O O O Hf Hf Hf O Hf Hf Hf Hf O O O O O O Hf O O O O Hf Hf O O Hf O Tl O Tl Tl O O O Lu Lu O Tl Tl Tl", "tags": "01000011111001110101001001000010001001101101101111101111101100010011000011211122222122212221112211222121211111121222211212121221121122211211212111111111111111", "positions_angstrom": [[1.488, 1.186, 6.896], [3.419, 1.474, 9.739], [5.208, 3.607, 6.24], [2.001, 6.512, 8.461], [0.108, 1.765, 7.59], [2.524, 10.424, 6.67], [1.286, 0.523, 11.158], [8.808, 1.89, 12.621], [5.643, 4.69, 12.19], [3.613, 0.83, 12.192], [7.525, 2.829, 12.263], [10.142, 4.735, 7.89], [2.964, 9.984, 8.189], [9.156, 7.138, 9.826], [4.711, 9.75, 10.256], [8.593, 1.067, 13.97], [0.076, 7.246, 5.096], [8.081, 5.31, 11.454], [6.92, 10.474, 6.108], [5.646, 9.659, 12.627], [5.449, 0.636, 6.442], [6.545, 5.991, 6.382], [4.862, 5.948, 11.477], [3.738, 6.014, 6.105], [5.057, 3.62, 7.856], [6.585, 3.782, 9.919], [7.717, 6.801, 5.626], [5.443, 2.107, 5.763], [2.614, 6.814, 5.272], [1.752, 9.341, 5.738], [2.245, 7.182, 9.907], [5.653, 4.68, 8.92], [9.348, 0.839, 7.081], [1.266, 7.563, 7.465], [7.553, 8.936, 10.834], [9.539, 5.99, 7.07], [3.376, 6.123, 7.69], [3.167, 8.722, 12.02], [0.807, 3.918, 12.207], [9.103, 8.836, 6.211], [4.26, 9.865, 11.818], [0.123, 1.649, 9.195], [10.342, 3.314, 7.11], [10.012, 9.577, 9.84], [6.982, 4.106, 11.457], [9.23, 7.217, 6.026], [2.564, 1.529, 11.126], [6.751, 8.49, 12.171], [4.707, 5.526, 9.92], [9.158, 4.582, 9.163], [10.377, 0.546, 10.37], [4.172, 0.146, 9.068], [2.308, 7.392, 11.548], [10.145, 2.858, 12.82], [0.127, 5.004, 11.209], [0.922, 7.46, 12.258], [9.303, 5.605, 10.423], [7.96, 9.428, 8.306], [2.002, 3.013, 11.497], [9.152, 1.012, 11.31], [6.523, 4.466, 5.814], [3.907, 4.44, 5.677], [3.986, 0.092, 5.923], [8.639, 8.723, 9.666], [1.427, 7.761, 5.848], [8.323, 10.082, 6.879], [5.8, 7.232, 11.744], [3.366, 6.179, 12.034], [5.176, 6.732, 5.915], [1.083, 5.178, 8.501], [6.45, 5.825, 8.032], [5.37, 0.556, 8.062], [7.565, 1.082, 19.068], [4.149, 4.961, 17.56], [7.564, 3.576, 21.415], [2.339, 7.458, 19.487], [5.839, 8.949, 17.788], [9.279, 4.964, 19.498], [7.565, 7.357, 22.794], [0.569, 6.11, 21.213], [4.064, 3.582, 21.425], [5.815, 4.693, 21.698], [4.062, 7.36, 22.8], [0.69, 7.66, 17.55], [5.815, -0.551, 21.707], [0.564, 3.581, 21.424], [9.314, 0.811, 23.187], [2.207, 2.186, 19.043], [2.313, 0.816, 23.194], [4.064, 2.112, 22.818], [5.814, 0.813, 23.184], [0.587, 6.249, 19.082], [7.581, 6.402, 19.104], [0.023, 2.189, 17.137], [2.314, 8.508, 23.231], [2.314, 3.261, 23.237], [4.26, 2.434, 17.541], [0.696, -0.342, 17.604], [9.311, 3.256, 23.236], [0.567, 8.835, 21.414], [4.057, 0.863, 21.231], [7.591, 7.743, 17.488], [2.313, 6.066, 23.178], [5.804, -0.286, 19.459], [7.563, 0.858, 21.229], [9.274, 2.251, 19.345], [0.635, 4.76, 17.695], [5.807, 7.478, 19.264], [7.407, 5.012, 17.64], [5.828, 3.645, 18.107], [7.589, -0.232, 17.466], [4.052, 6.111, 21.214], [9.373, 8.872, 17.806], [0.566, 7.358, 22.799], [5.816, 8.504, 23.226], [2.314, -0.546, 21.712], [7.564, 8.831, 21.408], [3.987, 7.736, 17.505], [9.449, 9.08, 15.743], [4.063, 8.835, 21.414], [2.315, 8.876, 18.108], [0.564, 2.111, 22.819], [4.047, 1.075, 19.117], [9.316, 6.061, 23.166], [0.441, 1.125, 18.998], [9.314, 4.692, 21.698], [2.314, 4.698, 21.703], [4.077, 6.339, 19.107], [5.815, 2.225, 19.52], [5.817, 3.258, 23.237], [2.224, 3.26, 15.86], [2.336, -0.279, 19.618], [5.812, 6.064, 23.165], [0.566, 0.863, 21.232], [7.564, 2.109, 22.815], [2.4, 4.956, 19.538], [9.31, -0.302, 19.464], [9.313, 8.502, 23.224], [5.772, 4.976, 19.619], [9.193, 3.704, 17.788], [9.316, -0.552, 21.707], [9.359, 7.447, 19.284], [7.563, 6.105, 21.21], [2.468, 3.733, 17.766], [7.689, 8.346, 13.443], [4.22, 1.022, 15.444], [9.203, 4.215, 15.776], [0.656, -0.058, 15.142], [3.718, 4.37, 14.405], [5.769, 9.2, 15.744], [1.319, 4.498, 13.602], [3.931, -0.256, 17.586], [7.674, 9.838, 15.005], [0.278, 3.125, 15.117], [7.434, 2.497, 17.552], [4.263, 7.595, 14.99], [7.418, 5.719, 15.259], [-0.217, 6.859, 14.164]]}, "run_times": ["melt and quench of 2 cells with the learned potential PET-MAD, 64 runs (158 atoms): 1,978 to 5,809 s each on 4 vCPUs (AMD EPYC, Intel Xeon).", "r²SCAN relaxation, 126 runs (158 atoms): 113 to 1,008 s each on 16 vCPUs (AMD EPYC, Intel Xeon).", "HSE06 single point, 3 runs (158 atoms): 393 to 486 s each on 16 vCPUs (AMD EPYC)."]}